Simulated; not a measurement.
{"formula": "Ba2Ni2Zn", "space_group": "Immm", "property": "plasma frequency and Fermi velocity", "method": {"name": "r²SCAN", "program": "The DFT code and BoltzTraP2 26.3.1", "known_error": "In our tests on 28 metals, its plasma frequencies missed the measured ones by 13% in the median and were mostly too high, most of all in the magnets Fe and FeSn, at 1.7 and 2.6 times the measured."}, "notes": ["BoltzTraP2 interpolated the bands from 677 irreducible k-points. The sums over the Fermi surface are at 300 K, without spin–orbit coupling. The plasma frequency is Drude's, unscreened. All electrons are taken to have one mean free path λ, which isn't calculated. Correlations that make electrons heavier are left out."], "caution": "The crystal's structure or ground state is in some doubt; see the notes after the results.", "values": {"plasma_frequency_eV": 3.45, "rms_fermi_velocity_1e5_m_per_s": 3.83, "resistivity_times_mean_free_path_1e-16_ohm_m2": 17.6, "lowest_plasma_frequency_eV": 2.19, "highest_plasma_frequency_eV": 4.22, "resistivity_times_mean_free_path_along_best_axis_1e-16_ohm_m2": 13.5, "resistivity_times_mean_free_path_along_worst_axis_1e-16_ohm_m2": 34.2}, "structure": {"cell": {"a": 4.359, "b": 6.122, "c": 9.565}, "sites": [["Ba", "4i", 0, 0, 0.3153], ["Ni", "4g", 0, 0.1874, 0], ["Zn", "2b", 0, 0.5, 0.5]], "relaxed_in": "r²SCAN", "starting_structure": "a guess, made by putting other elements into a structure that a learned potential had relaxed, and scaling its cell"}, "ground_state": {"method": "r²SCAN", "program": "dft", "energy_above_hull_meV_per_atom": 99, "magnetic_order": "none"}, "notes_on_the_results": {"notes": ["The plasma frequency is 4.22 eV along a, 3.62 along b and 2.19 along c, with a root mean square of 3.45. On their own k-mesh, these sums have 0.79 states per eV and atom at the Fermi level.", "The resistivity times λ is 13.5 × 10⁻¹⁶ Ω m² along a, 15.0 along b and 34.2 along c, with a harmonic mean of 17.6.", "The remaining notes are on the crystal's structure and ground state.", "Another structure of this formula, one from Alexandria in space group R-3m, lies 99 meV per atom below the crystal."]}, "run_times": {"this_property": ["r²SCAN single point with band energies, 2 runs (5 atoms, 432 k-points): 22 s (bands at 283 k-points) and 26 s (bands at 102 k-points) on 4 vCPUs (Intel Xeon).", "r²SCAN single point with band energies, 3 runs (5 atoms, 432 k-points): from 7 s to 12 s (both of those: bands at 320 k-points) on 16 vCPUs (AMD EPYC), summing to 28 s.", "BoltzTraP2, band interpolation and Boltzmann transport, 3 runs (5 atoms, 5 bands): from 3 s (102 irreducible k-points) to 4 s (677 irreducible k-points) on 4 vCPUs (AMD EPYC), summing to 11 s.", "Together these used 11 vCPU-minutes."]}}